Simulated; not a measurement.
{"formula": "Pd5Pt4In4", "space_group": "I4/m", "property": "orbital make-up of the electronic states", "method": {"name": "r²SCAN, with Löwdin's projections of the states", "program": "our DFT code", "known_error": "In our tests on 61 crystals, our DFT code and VASP agreed within 0.05 eV on a centre and 1 point on a share nine times in ten, but another choice of orbitals often changes a share by 10 to 60% of itself, and typically moves a centre by 0.1 eV, or by 0.3 for an early metal's d and 0.7 for a metal's p."}, "notes": ["Our DFT code projects the states on free atoms' orbitals, made orthogonal by Löwdin's method, and our own script averages over energy, so counts and shares are approximate.", "A shell's centre is the mean energy of the middle 80% of its filled states, over all its element's atoms, and its marks are the means around their 10% and 90% points. Its count includes its share of the bonds, so a formally empty shell has one too.", "Energies are from the Fermi level, and states are counted down to −12 eV, or −17 for In 5s and In 5p. A shell may have gaps between its marks, so its centre is a mean and needn't be a level. Weight in a distant band can pull a mark far out, and the centre too.", "Densities of states are of both spins, and are converged to about 5%, except beside narrow peaks and in dips. Those at the Fermi level are averaged over about 0.1 eV, so beside a steep edge they take in its tail.", "The rest of the states lies in shells that aren't named, such as most elements' outer s, or in no orbital, as between the atoms. Most metals' empty p shells aren't projected on, so their neighbours' counts and shares take in part of that weight.", "These states are calculated without spin–orbit coupling, which would split In 5p and Pt 5d."], "values": {"filled_shells": {"Pd 4d": {"electrons_per_atom": 9.4, "centre_eV": -2.88, "lower_mark_eV": -4.7, "upper_mark_eV": -1.2}, "Pt 5d": {"electrons_per_atom": 9.1, "centre_eV": -3.1, "lower_mark_eV": -5.3, "upper_mark_eV": -1.0}, "In 5s": {"electrons_per_atom": 1.1, "centre_eV": -6.64, "lower_mark_eV": -8.9, "upper_mark_eV": -1.9}, "In 5p": {"electrons_per_atom": 2.0, "centre_eV": -4.17, "lower_mark_eV": -7.4, "upper_mark_eV": -1.1}}, "states_at_the_fermi_level_per_eV_per_atom": 0.39, "mean_states_per_eV_per_atom_in_ranges_from_the_fermi_level": {"−1.5 to 0 eV": 0.83, "−0.3 to 0 eV": 0.35, "0 to 0.3 eV": 0.43, "0 to 1.5 eV": 0.34}, "shares_at_the_fermi_level_percent": {"Pt 5d": 31, "Pd 4d": 29, "In 5p": 21, "In 5s": 6, "the rest": 13}, "states_at_the_fermi_level_per_eV_per_atom_of_its_element": {"Pd 4d": 0.3, "Pt 5d": 0.39, "In 5s": 0.077, "In 5p": 0.27}}, "structure": {"cell": {"a": 10.198, "c": 4.109}, "sites": [["Pd", "2a", 0, 0, 0], ["Pd", "8h", 0.3083, 0.4423, 0], ["Pt", "8h", 0.0864, 0.6096, 0], ["In", "8h", 0.1333, 0.2303, 0]], "relaxed_in": "r²SCAN", "starting_structure": "a calculated one from the Alexandria database"}, "ground_state": {"method": "r²SCAN", "program": "our DFT code", "energy_above_hull_meV_per_atom": 49, "magnetic_order": "none"}, "notes_on_the_results": {"notes": ["Within 1.5 eV of the Fermi level the density of states, per eV and atom and averaged over about 0.1 eV, is highest (1.58) at −1.40 eV. Within 1.5 eV of the Fermi level it is lowest (0.26) at +0.90 eV."]}, "run_times": {"this_property": ["Our DFT code, r²SCAN single point with density of states (13 atoms, 9×9×9 k-mesh, 17×17×17 k-mesh for the density of states): 78 s on 16 vCPUs (AMD EPYC)."]}}